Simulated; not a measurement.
{"formula": "BaTa2S6", "space_group": "C2/m", "property": "phonon spectrum", "method": {"name": "harmonic phonons by finite displacements in r²SCAN+rVV10", "program": "Our DFT code for the forces and phonopy 4.13 for the dynamical matrices, with our own scripts for the force constants, their interpolation and the sums", "known_error": "In our tests of r²SCAN, 11 of 136 crystals with a measured structure had an imaginary mode, and in 7 crystals whose lowest mode was at 20i to 73i cm⁻¹, VASP's lay within 9 cm⁻¹ of it. Those tests had phonopy's usual interpolation, and not this one, which hasn't been tested against measurement. It's least sure for the softest sound waves, which it can make too stiff or too soft, above all in layers, chains or molecules."}, "notes": ["The force constants are from frozen waves at 6 distinct wavevectors, on a superlattice that is at least 9 Å across.", "The LO–TO splitting is from Born charges and ε∞ found by perturbation theory in our DFT code with r²SCAN.", "The optical frequencies at Γ are without the shift of the longitudinal modes.", "The zone's boundary is listed only where a wave doubles the cell.", "A negative frequency is an imaginary one.", "Wavevectors q are in the reciprocal axes of the conventional cell.", "The values leave out spin–orbit coupling.", "The remaining notes are on the crystal's structure and ground state.", "The gap in r²SCAN+rVV10 is typically 20 to 30% too narrow, by our tests."], "caution": "Some of these results are doubtful; see the notes after them.", "structure": {"cell": {"a": 11.605, "b": 4.714, "c": 9.308, "beta": 110.54}, "sites": [["Ba", "2a", 0, 0, 0], ["Ta", "4i", 0.1742, 0, 0.6173], ["S", "4i", -0.0038, 0, 0.6685], ["S", "4i", 0.3126, 0, 0.451], ["S", "4i", 0.3105, 0, 0.861]], "relaxed_in": "r²SCAN+rVV10", "starting_structure": "a calculated one from the Alexandria database"}, "values": {"has_imaginary_modes": true, "most_imaginary_frequency_cm-1": -45, "most_imaginary_at": "q = (1/2, 1/2, 1/2)", "highest_frequency_cm-1": 453, "optical_frequencies_at_gamma_cm-1": [47, 51, 52, 67, 81, 95, 105, 112, 132, 142, 142, 155, 166, 167, 233, 261, 276, 277, 292, 370, 389, 416, 426, 442], "highest_longitudinal_frequency_at_gamma_cm-1": 453, "frequencies_at_zone_boundary_cm-1": {"q = (1/2, 1/2, 1/2)": [-45, 51, 62, 68, 75, 78, 90, 91, 112, 115, 132, 135, 143, 170, 171, 185, 193, 234, 253, 264, 269, 372, 384, 385, 417, 433, 446], "q = (1/2, 1/2, 0)": [-43, 48, 52, 60, 79, 81, 87, 100, 101, 126, 126, 136, 144, 169, 170, 190, 191, 235, 252, 261, 270, 368, 384, 386, 422, 434, 444], "q = (1, 0, 0)": [-19, 23, 43, 51, 52, 65, 84, 87, 102, 106, 114, 118, 132, 152, 155, 163, 170, 245, 268, 271, 276, 297, 387, 390, 422, 436, 445], "q = (1, 0, 1/2)": [-12, 37, 48, 50, 55, 71, 76, 89, 89, 114, 115, 123, 135, 149, 157, 163, 170, 241, 270, 272, 277, 297, 387, 412, 412, 422, 447], "q = (0, 0, 1/2)": [25, 31, 32, 37, 47, 51, 71, 97, 98, 106, 113, 123, 142, 147, 158, 166, 167, 234, 261, 276, 292, 293, 389, 398, 411, 443, 452]}, "dispersion_cm-1": {"(ζ, 0, 0)": {"ζ = 0": [0, 0, 0, 47, 51, 57, 80, 81, 95, 105, 112, 137, 142, 142, 166, 167, 168, 241, 261, 276, 279, 292, 389, 416, 420, 439, 442], "ζ = 1/2*": [-6, 33, 44, 45, 51, 60, 67, 90, 94, 106, 113, 128, 137, 147, 163, 164, 170, 244, 263, 272, 279, 294, 388, 403, 422, 434, 447], "ζ = 5/6*": [-21, 30, 42, 49, 52, 64, 82, 88, 98, 106, 114, 119, 133, 151, 157, 163, 170, 245, 267, 271, 277, 296, 387, 391, 422, 436, 446], "ζ = 1": [-19, 23, 43, 51, 52, 65, 84, 87, 102, 106, 114, 118, 132, 152, 155, 163, 170, 245, 268, 271, 276, 297, 387, 390, 422, 436, 445]}, "(0, ζ, 0)": {"ζ = 0": [0, 0, 0, 47, 51, 52, 67, 81, 95, 105, 132, 134, 142, 142, 155, 166, 184, 233, 261, 276, 277, 370, 389, 389, 416, 426, 442], "ζ = 1/2*": [-40, 54, 68, 70, 73, 77, 77, 91, 106, 126, 129, 138, 143, 169, 173, 185, 192, 236, 251, 262, 268, 368, 385, 385, 422, 433, 444], "ζ = 1": [-19, 23, 43, 51, 52, 65, 84, 87, 102, 106, 114, 118, 132, 152, 155, 163, 170, 245, 268, 271, 276, 297, 387, 390, 422, 436, 445]}, "(0, 0, ζ)": {"ζ = 0": [0, 0, 0, 47, 51, 55, 70, 81, 95, 105, 112, 141, 142, 142, 159, 166, 167, 236, 261, 276, 292, 292, 389, 394, 416, 442, 453], "ζ = 1/4*": [15, 19, 33, 41, 48, 51, 71, 88, 97, 105, 113, 133, 142, 146, 158, 166, 167, 235, 261, 276, 292, 292, 389, 396, 414, 443, 452], "ζ = 1/2": [25, 31, 32, 37, 47, 51, 71, 97, 98, 106, 113, 123, 142, 147, 158, 166, 167, 234, 261, 276, 292, 293, 389, 398, 411, 443, 452]}}, "density_of_states": {"bin_width_cm-1": 25, "percent_of_modes": [1, 5, 11, 12, 9, 10, 8, 5, 0, 4, 10, 2, 1, 1, 2, 7, 4, 7, 0], "percent_imaginary": 2.6}, "mean_frequency_cm-1": null, "zero_point_energy_meV_per_atom": null, "vibrational_entropy_J_per_K_mol_atoms": null, "isochoric_heat_capacity_J_per_K_mol_atoms": null}, "ground_state": {"method": "r²SCAN+rVV10", "program": "our DFT code", "energy_above_hull_meV_per_atom": 123, "magnetic_order": "none"}, "notes_on_the_results": {"notes": ["For the interpolation, each force constant, apart from the dipoles' part, which is summed by Ewald's method, is shared among its pair's periodic images, with weights that fall as the seventh power of their distance, and the shares are then adjusted to meet Born and Huang's conditions of rotational invariance and zero stress. That leaves the modes at the superlattice's own wavevectors as they were calculated.", "There are imaginary modes at 4 of the 6 wavevectors that were calculated. The lowest calculated mode is 45i cm⁻¹ at q = (1/2, 1/2, 1/2). It has 69% of its kinetic energy on Ba and 28% on S. Ba moves furthest. So the crystal would distort at 0 K, unless zero-point motion prevents it. Heat can make such a structure stable, which harmonic phonons can't show.", "The sums over the modes don't count as values, since they need every mode to be real. With every imaginary mode, which is 2.6% of all, taken as a real one of the same size, the sums over the zone give a mean frequency of 194 cm⁻¹, a zero-point energy of 36.0 meV per atom, and at 298 K an entropy of 34.6 and a heat capacity of 22.6 J/(K·mol of atoms). The lowest gap in the spectrum runs from 193 to 233 cm⁻¹.", "The dispersion's lines are in the reciprocal axes of the conventional cell, and run from Γ up to the wave that doubles the primitive cell. A point with * is interpolated, which is least sure for the lowest branches, and can make a real mode imaginary, or an imaginary one real. At ζ = 0 the longitudinal modes have their shift for that direction. On a superlattice under 10 Å across, a low mode with * can be off by half or more, as one was in our test of HfVGe."]}, "run_times": {"this_property": ["Our DFT code, r²SCAN+rVV10 single point (9 atoms, 128 k-points): 27 s on 4 vCPUs (Intel Xeon).", "Our DFT code, r²SCAN+rVV10 single point, 80 runs: from 6 s (9 atoms, 128 k-points) to 40 s (18 atoms, 64 k-points) on 16 vCPUs, summing to 28 min.", "Our DFT code, r²SCAN DFPT permittivity and Born charges with their ground state (9 atoms, 72 k-points, further k-points of its own for the field's response): 24 s on 16 vCPUs (Intel Xeon).", "phonopy, phonon spectrum and thermal properties from given force constants (9 atoms): 2 s on 4 vCPUs (AMD EPYC).", "phonopy, phonon spectrum and thermal properties from given force constants (9 atoms): 26 s on 1 vCPU (Intel Xeon).", "phonopy, phonon density of states from given force constants (9 atoms): 10 s on 1 vCPU (Intel Xeon).", "phonopy, phonon dispersion from given force constants (9 atoms): 1 s on 1 vCPU (Intel Xeon).", "Together these used 7.5 vCPU-hours."]}}